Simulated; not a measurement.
{"formula": "NiP", "space_group": "Cmc2_1", "property": "plasma frequency and Fermi velocity", "method": {"name": "r²SCAN", "program": "The DFT code and BoltzTraP2 26.3.1", "known_error": "In our tests on 28 metals, its plasma frequencies missed the measured ones by 13% in the median and were mostly too high, most of all in the magnets Fe and FeSn, at 1.7 and 2.6 times the measured."}, "notes": ["BoltzTraP2 interpolated the bands from 1635 irreducible k-points. The sums over the Fermi surface are at 300 K, without spin–orbit coupling. The plasma frequency is Drude's, unscreened. All electrons are taken to have one mean free path λ, which isn't calculated. Correlations that make electrons heavier are left out."], "values": {"plasma_frequency_eV": 2.77, "rms_fermi_velocity_1e5_m_per_s": 3.22, "resistivity_times_mean_free_path_1e-16_ohm_m2": 22.6, "lowest_plasma_frequency_eV": 2.04, "highest_plasma_frequency_eV": 3.77, "resistivity_times_mean_free_path_along_best_axis_1e-16_ohm_m2": 14.0, "resistivity_times_mean_free_path_along_worst_axis_1e-16_ohm_m2": 34.8}, "structure": {"cell": {"a": 10.098, "b": 5.89, "c": 4.941}, "sites": [["Ni", "4a", 0, 0.0527, 0], ["Ni", "8b", 0.1463, 0.4437, 0.0303], ["P", "4a", 0, 0.3115, 0.3423], ["P", "8b", 0.1602, 0.1876, 0.6934]], "relaxed_in": "r²SCAN", "starting_structure": "a calculated one from the Materials Project"}, "ground_state": {"method": "r²SCAN", "program": "dft", "energy_above_hull_meV_per_atom": 45, "magnetic_order": "none"}, "notes_on_the_results": {"notes": ["The plasma frequency is 3.77 eV along c, 2.14 along b and 2.04 along a, with a root mean square of 2.77. On their own k-mesh, these sums have 0.35 states per eV and atom at the Fermi level.", "The resistivity times λ is 14.0 × 10⁻¹⁶ Ω m² along c, 30.9 along b and 34.8 along a, with a harmonic mean of 22.6.", "The remaining notes are on the crystal's structure and ground state.", "Another structure of this formula, a measured one (COD 1537574) in space group Pbca, lies 28 meV per atom below the crystal."]}, "run_times": {"this_property": ["r²SCAN single point with band energies, 8 runs (12 atoms, 300 k-points): from 12 s (bands at 92 k-points) to 36 s (bands at 625 k-points) on 16 vCPUs (AMD EPYC), summing to 3.4 min.", "BoltzTraP2, band interpolation and Boltzmann transport, 4 runs (12 atoms): from 4 s (5 bands, 92 irreducible k-points) to 17 s (6 bands, 1,635 irreducible k-points) on 4 vCPUs (AMD EPYC), summing to 30 s.", "Together these used 57 vCPU-minutes."]}}